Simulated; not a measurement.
{"formula": "SrNbF6", "space_group": "R-3m", "property": "magnetocrystalline anisotropy and orbital moments", "method": {"name": "r²SCAN with spin–orbit coupling", "program": "dft", "known_error": "Our tests hardly cover such a crystal, and so don't give its error."}, "notes": ["These values belong to the calculated collinear order, which may well not be the real one, and another order would have others.", "With 4d and 5d ions we have set three insulators against measurements, whose sizes are uncertain by a factor of two or three. For SrRu₂O₆ and NaOsO₃ r²SCAN gave the measured easy axis, but a smaller size, by up to about five times, or fifteen with canting left out. For (NH₄)₂ReF₆, with rubidium standing in for its ammonium, it gave about twice the size that a powder's susceptibility suggests, and the other sign.", "The finest k-mesh has 343 points, with a smearing of 0.05 eV.", "The remaining notes are on the crystal's structure and ground state.", "r²SCAN can choose the wrong magnetic order, or give one to a crystal that really has none."], "caution": "Some of these results are doubtful; see the notes after them.", "values": {"spin_magnetisation_T": 0.07}, "structure": {"cell": {"a": 6.337, "c": 14.621}, "sites": [["Sr", "3a", 0, 0, 0], ["Nb", "3b", 0, 0, 0.5], ["F", "18h", 0.1524, 0.8476, 0.5728]], "relaxed_in": "r²SCAN", "starting_structure": "a calculated one from the Open Quantum Materials Database"}, "ground_state": {"method": "r²SCAN", "program": "dft", "energy_above_hull_meV_per_atom": 62, "magnetic_order": "ferromagnetic", "kind_of_order_is_decided_in_this_method": false}, "notes_on_the_results": {"notes": ["These values may be far off, even in sign, since it is an insulator whose Nb has 1 of one spin's d orbitals, and none of the other's, over 80% full.", "The anisotropy is from self-consistent runs with spin–orbit coupling, since second variation fails for it. In r²SCAN, without the coupling, the spin moments within atomic spheres are Nb 0.49 μB. Without spin–orbit coupling, and on a rough k-mesh, the gap is about 0.7 eV. With the coupling, the narrowest in the self-consistent runs is 0.69 eV.", "The spins come out lying in the plane at right angles to c. Along c they cost 0.53 meV per magnetic atom more, so K = −0.50 MJ/m³.", "No orbital moments are given, since they come from second variation, which fails for this crystal.", "The anisotropy field 2|K|/M would be 18.2 T, but no field, magnetic hardness or energy product is given as a value where μ₀M is under 0.2 T.", "The anisotropy is for 0 K, and includes the dipolar energy. The anisotropy belongs to the distorted crystal, and can be quite different in space group Fm-3m, with which the relaxation began.", "The remaining notes are on the crystal's structure and ground state.", "The crystal's relaxation began in space group Fm-3m with 8 atoms in the primitive cell, and didn't keep that symmetry.", "The magnetic order is undecided, since the lowest states are too close to rank with confidence.", "The gap depends on the order: in r²SCAN and on the same k-points, another state, with opposed spins and no net moment, has a gap that is 0.07 eV wider.", "Without a U, the gap in r²SCAN of a compound with moments on an open d shell can be several times too narrow."]}, "run_times": {"this_property": ["r²SCAN single point with force-theorem magnetic anisotropy, stopped by an error (8 atoms, 108 k-points, spin-polarised): 12 s on 16 vCPUs (AMD EPYC).", "r²SCAN single point (8 atoms, 108 k-points, spin-polarised): 13 s on 4 vCPUs (Intel Xeon).", "pymatgen, Ewald sums of magnetic dipoles: 1 s on 4 vCPUs (AMD EPYC).", "r²SCAN+SOC single point, 2 runs (8 atoms, 108 k-points): 38 to 71 s each on 4 vCPUs (Intel Xeon).", "r²SCAN+SOC single point, 2 runs (8 atoms, 7×7×7 k-mesh): 23 to 54 s each on 16 vCPUs (AMD EPYC).", "Together these used 32 vCPU-minutes."]}}